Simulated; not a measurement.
{"formula": "CdSiN2", "space_group": "I-42d", "property": "refractive index and optical absorption", "method": {"name": "r²SCAN by independent particles, moved to HSE06's gap, without excitons, local fields, phonons or spin–orbit coupling", "program": "dft", "known_error": "In our tests on 54 crystals with direct gaps over 1.2 eV, it missed the refractive index measured below the gap by 3% on average, while Abbe numbers were about a quarter too high, and absorption near the edge was often only half the measured."}, "notes": ["The onsets share the error of HSE06's gap. In our tests on 150 semiconductors to which it gave 1 to 4 eV, HSE06 missed the measured gap by 0.3 eV on average, and was up to about 1 eV too narrow in ionic ones.", "The remaining notes are on the crystal's structure and ground state.", "The gap in r²SCAN is typically 20 to 30% too narrow, by our tests."], "caution": "Some of these results are doubtful; see the notes after them.", "values": {"refractive_index_at_long_wavelengths": 2.22, "electronic_permittivity": 4.95, "refractive_index_at_589_nm": 2.29, "refractive_index_at_589_nm_by_polarisation": {"across c": 2.31, "along c": 2.25}, "birefringence_at_long_wavelengths": 0.051, "birefringence_at_589_nm": 0.055, "abbe_number": 26, "onset_of_direct_absorption_at_1_per_μm_eV": 3.67, "onset_above_band_gap_eV": 0.66, "onset_of_direct_absorption_at_10_per_μm_eV": 4.54, "direct_absorption_at_589_nm_per_μm": 0, "efficiency_of_an_ideal_solar_cell_0.5_μm_thick_by_direct_absorption_percent": 0.5}, "structure": {"cell": {"a": 4.801, "c": 8.165}, "sites": [["Cd", "4a", 0, 0, 0], ["Si", "4b", 0, 0, 0.5], ["N", "8d", 0.3429, 0.25, 0.125]], "relaxed_in": "r²SCAN", "starting_structure": "a calculated one from the Alexandria database"}, "ground_state": {"method": "r²SCAN", "program": "dft", "energy_above_hull_meV_per_atom": 23, "magnetic_order": "none"}, "notes_on_the_results": {"notes": ["Every transition is moved up by 0.87 eV, which makes the least direct gap 3.59 eV, as in HSE06. The band gap in HSE06 is 3.01 eV, and without phonons nothing is absorbed between the two.", "The transition across r²SCAN's least direct gap, at Γ, is allowed: its Kane energy 2|p|²/m is 2.3 eV, as a mean over polarisations (0.00 across c and 6.8 along c).", "Some polarisation reaches 1 per μm at 3.60 eV, and at 3.83 eV all of them do, a spread of 0.23 eV. By axis, it is first reached at 3.83 eV across c and 3.60 eV along c.", "Up to 11 eV, the mean ε₂, smoothed, has peaks of 5.8 at 6.2 eV, 5.7 at 8.4 eV and 6.1 at 9.7 eV.", "Sunlight (AM1.5G) offers 1.8 mA/cm² above the band gap of 3.01 eV, of which a film 500 nm thick on a mirror, with no reflection at its front, absorbs 0.2. With only the radiative loss of a perfect absorber with that gap, a film's efficiency would be 0.5%. That counts only direct absorption. With so indirect a gap a real film also absorbs with a phonon's help, as silicon does, and could be far more efficient.", "The remaining notes are on the crystal's structure and ground state.", "Another structure of this formula, one from the Materials Project in space group Pna2_1, lies 6 meV per atom below the crystal."]}, "run_times": {"this_property": ["HSE06 single point with band energies (8 atoms, 5×5×5 k-mesh, bands at 2 k-points): 18 s on 16 vCPUs (AMD EPYC).", "r²SCAN single point with independent-particle optics, 2 runs (8 atoms, 200 k-points): 4 s (1 k-point for the optics, 13 empty bands) and 98 s (23 empty bands) on 4 vCPUs (AMD EPYC).", "Together these used 12 vCPU-minutes."]}}